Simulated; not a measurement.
{"film": "amorphous Ga₂O₃", "defect": "one added H", "method": "Plane-wave PAW DFT in VASP 6.6.1, with the potentials In_d, Ga_d_GW, Zn, O and H, at 450 eV, in a periodic amorphous cell of about 72 metal atoms, made self-consistent at the one k-point (¼, ¼, ¼). Each run begins with a rough one in PBEsol, which in a charged cell gives a BRMIX warning, as it starts from neutral atoms. Every run is a single point at a structure that r²SCAN relaxed in our DFT code, in a cell that a learned potential had quenched. A defect's structure is a minimum from a search about one site. It needn't be the lowest there, nor its charge the stable one. The cell has one defect for about 100 O, and a uniform background cancels any charge. Its O are matched to the perfect film's by the least movement, which also names any vacant site, and a distance from the defect is from the nearest of that site and its H. r²SCAN and LAK are meta-GGAs, and HSE06 is a screened hybrid. A quadrupole coupling, as NMR sees it, is C_Q = eQV_zz/h, where V_zz is the largest principal value in size of the electric field gradient at the nucleus, with the atoms at rest and no spin. η is that tensor's asymmetry, from 0 to 1, and near 1 the sign of C_Q means little. Q is 2.85783 for ²H, −25.58 for ¹⁷O, 772 for ¹¹⁵In, 107 for ⁷¹Ga and 122 for ⁶⁷Zn, in mb (Pyykkö, Mol. Phys. 116, 1328, 2018), the last good to 8%. The cores are frozen, so their polarisation is left out. The atoms described are any H, any hydroxyl's O, the nearest metal to any H on metal and, where electrons are trapped, the nearby metal or pair of metals whose spheres gain most s electrons in r²SCAN. Beside an H, those must also match the metals that hold the electrons in our DFT code. If that leaves no O or no metal, the most changed one is added, which is that within 4 Å whose 1s level the defect moves most, up or down. In, Ga and Zn count as bonded to O within 2.65, 2.35 and 2.5 Å, and to H within 2.45, 2.2 and 2.25, and H to O within 1.3.", "film's_making": "The film is modelled by 8 cubic, periodic and stoichiometric cells of 180 atoms, with no surface and no hydrogen of their own. A learned potential cooled each from a melt, at 10 K/ps from 1,900 to 700 K, at no pressure. r²SCAN relaxed the cells to zero pressure, though a cube keeps a shear stress of about 1 GPa, and aged them: it put a vacancy (neutral, and +2) or a proton at each O, or a hydride beside each metal atom, relaxed, undid that and relaxed again, and kept any form that was over 0.04 eV lower with no O–O or metal–metal bond. A wider search can still find lower ones. A sputtered or ALD film isn't made so, and its structure may differ.", "known_errors": "Against PySCF's r²SCAN with all electrons in 11 small molecules, the gradients at In, Ga and Zn were on average 10 to 12% too small with the usual potentials, and 2 to 4% with semicore ones, which free the next s and p shells. With either they were about 4% too small at O, and 3% too large at H. In four cells of amorphous InGaZnO₄, semicore potentials raised In's by 10%, Ga's by 9% and Zn's by 4%. No value here is corrected for that. In five defects' cells with the usual potentials, a cutoff of 600 eV or four k-points moved an element's in r²SCAN by under 1% on average. No larger cell was tried, and no second code has repeated a film.", "lab_check": "Against seven measured couplings of Zn, Ga and O in crystalline oxides and hydroxides, r²SCAN's median miss was 20%, which misses our bar of 15%, LAK's 20% and HSE06's 18%. r²SCAN's were 20 to 26% too small at three Ga, 43% at the one Zn, and up to 17% too large at three O. With semicore potentials, which we tried afterwards, its median miss was 18%. We found none at In or H, or in a film.", "series": "Quadrupole couplings: added H atoms in amorphous Ga₂O₃", "cell": {"name": "cell 2, site 148", "atoms_with_no_defect": "Ga72 O108", "side_Å": 12.88, "film's_density_g/cm³": 5.26}, "charge": "−1", "hydrogen_is": "a hydroxyl", "atoms_within_4_Å_of_the_defect_or_described_below,_by_their_numbers_in_this_cell,_xyz_in_Å": "H 180: 0.00 0.00 0.00; O 113: -0.53 0.75 -0.40; O 150: 0.78 -0.84 1.10; Ga 2: -2.07 0.38 -1.32; Ga 39: -0.12 2.33 0.92; O 91: 0.50 -2.40 -1.01; O 149: 1.50 1.77 1.54; Ga 11: -0.47 -1.68 2.20; O 158: 1.76 1.38 -1.83; Ga 36: 1.84 -2.31 0.34; Ga 45: 2.29 0.07 1.94; O 157: -2.09 -0.63 2.26; O 131: -1.96 2.13 1.28; O 172: -2.44 -1.44 -1.51; Ga 27: -1.28 -2.91 -0.88; Ga 14: 0.34 1.51 -2.98; O 162: -1.21 -2.98 1.09; O 144: -1.45 1.14 -2.93; O 148: 0.32 3.42 -0.50; O 152: 3.22 -1.48 1.26; Ga 57: -2.41 1.11 2.75; O 97: -3.67 1.07 -0.66; Ga 42: 0.83 -1.55 4.19", "about_this_form": ["Its H is bonded as at charge +1, and metals nearby trap the two further electrons. Except in Ga-rich films with no In, such forms nearly always lie over their site's form at +1 in HSE06, even with the Fermi level at the conduction edge.", "The film doesn't go back once this defect is undone, so its changes include a lasting rearrangement."], "nuclei": [{"nucleus": "²H of atom 180", "is": "a hydroxyl's H", "neighbours_(and_how_many_O_each_metal_has)": "nearest O at 1.003 and 1.59 Å; its O has Ga at 1.84 Å (4 O), Ga at 2.10 Å (5 O)", "C_Q_MHz": {"r²SCAN": 0.187, "LAK": 0.184, "HSE06": 0.187}, "η": {"r²SCAN": 0.1, "LAK": 0.11, "HSE06": 0.1}}, {"nucleus": "¹⁷O of atom 113", "is": "a hydroxyl's O", "neighbours_(and_how_many_O_each_metal_has)": "Ga at 1.84 Å (4 O), Ga at 2.10 Å (5 O); H at 1.003 Å", "from_the_defect_Å": 1.0, "in_the_perfect_film": "Ga at 1.85 Å (4 O), Ga at 1.86 Å (4 O), Ga at 2.15 Å (5 O)", "moved_from_there_Å": 0.56, "in_the_perfect_film_in_r²SCAN": {"C_Q_MHz": 6.47, "η": 0.45}, "C_Q_MHz": {"r²SCAN": 6.29, "LAK": 6.16, "HSE06": 6.41}, "η": {"r²SCAN": 0.6, "LAK": 0.63, "HSE06": 0.6}}, {"nucleus": "⁷¹Ga of atom 11", "is": "a metal with a share of the trapped electrons", "neighbours": "O at 1.86, 1.87 and 1.93 Å; nearest metal Ga at 2.39 Å", "from_the_defect_Å": 2.81, "in_the_perfect_film": "O at 1.83, 1.84, 1.85 and 1.89 Å; nearest metal Ga at 2.89 Å", "moved_from_there_Å": 1.22, "s_electrons_gained_in_r²SCAN": 0.12, "in_the_perfect_film_in_r²SCAN": {"C_Q_MHz": 18.1, "η": 0.2}, "C_Q_MHz": {"r²SCAN": -28.3, "LAK": -29.8, "HSE06": -29.7}, "η": {"r²SCAN": 0.69, "LAK": 0.64, "HSE06": 0.66}}, {"nucleus": "⁷¹Ga of atom 42", "is": "a metal with a share of the trapped electrons", "neighbours": "O at 1.87, 1.90 and 1.94 Å; nearest metal Ga at 2.39 Å", "from_the_defect_Å": 4.55, "in_the_perfect_film": "O at 1.83, 1.87, 1.87 and 1.91 Å; nearest metal Ga at 2.91 Å", "moved_from_there_Å": 0.23, "s_electrons_gained_in_r²SCAN": 0.1, "in_the_perfect_film_in_r²SCAN": {"C_Q_MHz": 16.1, "η": 0.43}, "C_Q_MHz": {"r²SCAN": 15.7, "LAK": 16.4, "HSE06": 16.2}, "η": {"r²SCAN": 0.46, "LAK": 0.54, "HSE06": 0.51}}], "other_atoms_within_4_Å": {"columns": "the atom (and its neighbours), its distance from the defect in Å, C_Q in MHz in the perfect film in r²SCAN, the same here in r²SCAN, LAK and HSE06, and η here in r²SCAN", "rows": ["O 150 (Ga3) 1.59 -3.98 2.23 2.14 2.34 0.58", "Ga 2 (4 O) 2.48 5.4 -11.8 -11.7 -12.3 0.26", "Ga 39 (5 O) 2.51 -21.3 -19.3 -19.5 -20.1 0.87", "O 91 (Ga3) 2.65 5.49 4.59 4.25 4.75 0.76", "O 149 (Ga3) 2.78 5.79 5.44 5.06 5.63 0.64", "O 158 (Ga3) 2.89 4.81 5.03 4.79 5.14 0.90", "Ga 36 (5 O, was 4 O) 2.97 -26.0 -18.0 -18.1 -18.6 0.97", "Ga 45 (5 O) 3.00 13.4 12.8 12.8 13.3 0.14", "O 157 (Ga3) 3.15 4.28 5.56 5.14 5.80 0.35", "O 131 (Ga3) 3.16 5.65 5.61 5.39 5.70 0.25", "O 172 (Ga3) 3.21 5.94 6.47 6.17 6.65 0.06", "Ga 27 (5 O) 3.30 17.3 -6.9 -6.9 -7.2 0.59", "Ga 14 (4 O) 3.35 24.1 25.1 25.2 26.1 0.96", "O 162 (Ga3) 3.39 3.78 4.08 3.86 4.16 0.56", "O 144 (Ga3) 3.46 5.92 5.37 4.95 5.60 0.44", "O 148 (Ga3) 3.47 3.98 4.14 3.80 4.39 0.23", "O 152 (Ga3) 3.76 4.98 2.97 2.70 3.14 0.69", "Ga 57 (4 O) 3.82 14.1 9.5 9.5 10.0 0.88", "O 97 (Ga3) 3.88 7.02 6.95 6.61 7.10 0.30"]}, "run_times": ["r²SCAN ground state, with core levels and field gradients, in VASP, 2 runs (180 to 181 atoms): 594 to 683 s each on 16 vCPUs (AMD EPYC).", "LAK ground state, with core levels and field gradients, in VASP (181 atoms): 862 s on 16 vCPUs (AMD EPYC).", "HSE06 ground state, with core levels and field gradients, in VASP (181 atoms): 3,237 s on 16 vCPUs (AMD EPYC)."]}